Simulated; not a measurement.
{"formula": "Y3PtZn3Ge2", "space_group": "P-62m", "property": "relaxed structure and formation energy", "method": {"name": "r²SCAN", "program": "dft", "known_error": "On alloys and other crystals with few anions or none in our tests, it missed measured formation enthalpies by 0.05 eV per atom and volumes by 1.5% on average. Its competing phases and elements may have used any of our builds. Put on one zero, their energies agreed within 0.13 meV per atom in nine of ten, but about one magnetic run in fifty ended in another state."}, "notes": ["A learned potential took the relaxation's first steps, and DFT finished it. No distortion of lower symmetry was looked for, except any that an order of spins or orbitals brings, so the crystal may be unstable against one.", "The values with spin–orbit coupling rest on a further run, with no atom moved. All the others leave it out.", "The hull is built from a list of measured and predicted phases of these elements, in the same method. Most of those were relaxed by a learned potential and then loosely by DFT, which in a few left the potential's cell as it was.", "In our tests the cohesive energies of 22 transition metals missed by 0.4 eV per atom on average, and a compound carries its elements' errors in proportion.", "The states at the Fermi level are averaged over about 0.1 eV.", "The formation energy is relative to hcp Y (ferromagnetic in r²SCAN, unlike the real metal; the moments lower that metal by about 40 meV per Y atom), fcc Pt, hcp Zn and diamond Ge.", "Our list of phases has no other structure of this formula, so none was compared."], "values": {"formation_energy_eV_per_atom": -0.894, "energy_above_hull_meV_per_atom": 0, "cohesive_energy_eV_per_atom": 4.25, "band_gap_eV": 0.0, "states_at_fermi_level_per_eV_per_atom": 0.37, "unenhanced_sommerfeld_coefficient_mJ_per_K2_per_mol_of_atoms": 0.87, "density_g_per_cm3": 7.55, "volume_Å3_per_atom": 19.62, "magnetic_order": "none", "formation_energy_with_spin_orbit_eV_per_atom": -0.89, "band_gap_with_spin_orbit_eV": 0.0, "states_at_fermi_level_with_spin_orbit_per_eV_per_atom": 0.37, "dimensions_of_bonding": 3, "is_polar": false, "nearest_neighbours_Å": {"Pt–Zn": 2.66, "Zn–Ge": 2.73, "Y–Pt": 2.87}, "neighbours": {"Y": "1 Pt at 2.87 Å, 4 Ge at 2.97 Å, 6 Zn (2 at 3.23 and 4 at 3.27 Å) and 4 Y at 3.64 Å", "Pt": "6 Zn at 2.66 Å and 3 Y at 2.87 Å", "Zn": "2 Pt at 2.66 Å, 2 Ge at 2.73 Å, 2 Zn at 2.83 Å and 6 Y (2 at 3.23 and 4 at 3.27 Å)", "Ge": "3 Zn at 2.73 Å and 6 Y at 2.97 Å"}, "lowest_mixture_of_other_formulas": [{"formula": "YZnGe", "space_group": "P6_3/mmc", "share_of_atoms": 0.667, "formation_energy_eV_per_atom": -0.776, "structure_is_from": "the Materials Project"}, {"formula": "YPtZn", "space_group": "Pnma", "share_of_atoms": 0.333, "formation_energy_eV_per_atom": -1.04, "structure_is_by_analogy": true}], "energy_above_that_mixture_meV_per_atom": -30}, "structure": {"cell": {"a": 6.961, "c": 4.207}, "sites": [["Y", "3f", 0.4129, 0, 0], ["Pt", "1a", 0, 0, 0], ["Zn", "3g", 0.7653, 0, 0.5], ["Ge", "2d", "1/3", "2/3", 0.5]], "relaxed_in": "r²SCAN", "before_relaxation": {"source": "a guess, made by putting other elements into another crystal's structure, and relaxing or resizing it with learned potentials", "space_group": "P-62m", "cell": {"a": 6.928, "c": 4.259}, "sites": [["Y", "3f", 0.4105, 0, 0], ["Pt", "1a", 0, 0, 0], ["Zn", "3g", 0.7655, 0, 0.5], ["Ge", "2d", "1/3", "2/3", 0.5]]}}, "notes_on_the_results": {"notes": ["The relaxed crystal is itself among the listed phases, one built by analogy with a form of Y₃PtAl₃Ge₂.", "No lower state came from starting with parallel spins."]}, "run_times": {"relaxation_and_ground_state": ["The learned potential PET-MAD, first guess at the structure, which DFT may not use (9 atoms): 14 s on 4 vCPUs (AMD EPYC).", "r²SCAN single point, 5 runs (9 atoms): from 10 s (225 k-points, light settings) to 20 s (588 k-points) on 4 vCPUs, summing to 79 s.", "r²SCAN relaxation (9 atoms, 324 k-points, 6 steps): 28 s on 4 vCPUs (AMD EPYC).", "r²SCAN single point with band energies (9 atoms, 360 k-points, bands at 134 k-points): 10 s on 16 vCPUs (AMD EPYC).", "r²SCAN single point with density of states (9 atoms, 175 k-points, 1,400-point k-mesh for the density of states): 26 s on 4 vCPUs (Intel Xeon).", "r²SCAN+SOC single point with density of states (9 atoms, 175 k-points, 1,400-point k-mesh for the density of states): 20 s on 16 vCPUs (AMD EPYC).", "Together these used 18 vCPU-minutes."]}}